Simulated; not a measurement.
{"formula": "YbIr6Si4", "space_group": "P-6m2", "property": "orbital make-up of the electronic states", "method": {"name": "r²SCAN, with Löwdin's projections of the states", "program": "our DFT code", "known_error": "In our tests on 61 crystals, our DFT code and VASP agreed within 0.05 eV on a centre and 1 point on a share nine times in ten, but another choice of orbitals often changes a share by 10 to 60% of itself, and typically moves a centre by 0.1 eV, or by 0.3 for an early metal's d and 0.7 for a metal's p."}, "notes": ["Our DFT code projects the states on free atoms' orbitals, made orthogonal by Löwdin's method, and our own script averages over energy, so counts and shares are approximate.", "A shell's centre is the mean energy of the middle 80% of its filled states, over all its element's atoms, and its marks are the means around their 10% and 90% points. Its count includes its share of the bonds, so a formally empty shell has one too.", "Energies are from the Fermi level, and states are counted down to −12 eV, or −17 for Yb 5d and Si 3p. A shell may have gaps between its marks, so its centre is a mean and needn't be a level. Weight in a distant band can pull a mark far out, and the centre too.", "Densities of states are of both spins, and are converged to about 5%, except beside narrow peaks and in dips. Those at the Fermi level are averaged over about 0.1 eV, so beside a steep edge they take in its tail.", "The rest of the states lies in shells that aren't named, such as most elements' outer s, or in no orbital, as between the atoms. Most metals' empty p shells aren't projected on, so their neighbours' counts and shares take in part of that weight.", "The d shell of Yb is wide enough to take in part of the neighbours' states, so its weight in the filled states and at the Fermi level can be too high.", "These states are calculated without spin–orbit coupling, which would split Ir 5d and Yb 4f.", "The remaining notes are on the crystal's structure and ground state.", "r²SCAN binds trivalent Yb too weakly, by about 0.6 eV for each Yb atom beyond its usual error, and divalent YbCl₂ by 0.4, in our tests against measurement. It also puts Yb's filled 4f levels too high, which narrows the gap of a compound of divalent Yb or closes it.", "r²SCAN can give a metal moments that are too large, or that the real one lacks, and can choose the wrong order."], "caution": "The crystal's structure or ground state is in some doubt; see the notes after the results.", "values": {"filled_shells": {"Yb 5d": {"electrons_per_atom": 2.2, "centre_eV": -4.26, "lower_mark_eV": -10.1, "upper_mark_eV": -1.0}, "Yb 4f": {"electrons_per_atom": 13.5, "centre_eV": -0.88, "lower_mark_eV": -1.4, "upper_mark_eV": -0.4}, "Ir 5d": {"electrons_per_atom": 8.1, "centre_eV": -3.52, "lower_mark_eV": -6.5, "upper_mark_eV": -1.2}, "Si 3p": {"electrons_per_atom": 2.7, "centre_eV": -5.0, "lower_mark_eV": -8.1, "upper_mark_eV": -1.7}}, "states_at_the_fermi_level_per_eV_per_atom": 0.67, "mean_states_per_eV_per_atom_in_ranges_from_the_fermi_level": {"−1.5 to 0 eV": 1.28, "−0.3 to 0 eV": 0.5, "0 to 0.3 eV": 0.44, "0 to 1.5 eV": 0.36}, "shares_at_the_fermi_level_percent": {"Yb 4f": 52, "Ir 5d": 32, "Si 3p": 7, "Yb 5d": 3, "the rest": 6}, "states_at_the_fermi_level_per_eV_per_atom_of_its_element": {"Yb 5d": 0.25, "Yb 4f": 3.87, "Ir 5d": 0.4, "Si 3p": 0.13}}, "structure": {"cell": {"a": 6.997, "c": 3.792}, "sites": [["Yb", "1a", 0, 0, 0], ["Ir", "3j", 0.5332, 0.4668, 0], ["Ir", "3k", 0.1983, 0.8017, 0.5], ["Si", "1c", "1/3", "2/3", 0], ["Si", "3k", 0.8045, 0.1955, 0.5]], "relaxed_in": "r²SCAN", "starting_structure": "a guess, made by putting other elements into another crystal's structure, and relaxing or resizing it with learned potentials"}, "ground_state": {"method": "r²SCAN", "program": "our DFT code", "energy_above_hull_meV_per_atom": 0, "magnetic_order": "antiferromagnetic"}, "notes_on_the_results": {"notes": ["Within 1.5 eV of the Fermi level the density of states, per eV and atom and averaged over about 0.1 eV, is highest (3.23) at −0.95 eV. It stays above half of that from −1.08 to −0.83 eV. Within 1.5 eV of the Fermi level it is lowest (0.28) at +0.35 eV.", "The remaining notes are on the crystal's structure and ground state.", "Spin–orbit coupling takes the ground state's density of states at the Fermi level from 0.67 to 0.87 per eV per atom. So large a change may come from a sharp peak, and is then unreliable.", "Spin–orbit coupling takes the ground state's largest spin moment from 0.41 to 0.28 μB."]}, "run_times": {"this_property": ["Our DFT code, r²SCAN single point with density of states, 2 runs (22 atoms, 1,020-point k-mesh for the density of states, spin-polarised): 3.8 min (135 k-points) and 17 min (560 k-points) on 16 vCPUs."]}}